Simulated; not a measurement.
{"formula": "Cs2CdMnCl6", "space_group": "Fm-3m", "property": "magnetocrystalline anisotropy and orbital moments", "method": {"name": "r²SCAN with spin–orbit coupling, in the projected form, by second variation", "program": "dft", "known_error": "On insulators with first-row d³ or high-spin d⁵ ions in our tests, it missed the measured anisotropy by up to 0.35 meV per magnetic atom. On eight of those in the DFT code, second variation missed by up to 0.13 meV, which was half of that crystal's measured value, and gave the wrong sign for one with a tiny anisotropy. r²SCAN has no unique form for spins that can tilt. On 60 random magnets with small cells, in the DFT code but with older PAW data and coarser k-meshes, the spin–orbit part in its multicollinear form, which we trust less, differed from the projected form's by a median of 21%, and had the other sign for 6. In the projected form, second variation came within 10% of self-consistent runs for 56 of the 58 of those that had both."}, "notes": ["Spin–orbit coupling is added to the collinear state by second variation. In r²SCAN the spin moments within atomic spheres are Mn ±4.43 μB. This calculation leaves out the U, so its moments and gap differ from the ground state's. Without spin–orbit coupling, and on a rough k-mesh, the gap is about 2.3 eV.", "The anisotropy is for 0 K, and includes the dipolar energy. We haven't tested the orbital moments against measurements.", "The remaining notes are on the crystal's structure and ground state.", "In our tests on five chlorides and bromides, the gap in r²SCAN with a U was up to 1.5 eV too narrow.", "r²SCAN+U+rVV10 can choose the wrong magnetic order, or give one to a crystal that really has none."], "caution": "Some of these results are doubtful; see the notes after them.", "structure": {"cell": {"a": 10.301}, "sites": [["Cs", "8c", 0.25, 0.25, 0.25], ["Cd", "4a", 0, 0, 0], ["Mn", "4b", 0.5, 0.5, 0.5], ["Cl", "24e", 0.2542, 0, 0]], "relaxed_in": "r²SCAN+U+rVV10 (U = 1.7 eV on Mn)", "starting_structure": "a calculated one from the Alexandria database"}, "values": {"anisotropy_constant_MJ_per_m3": -0.012, "anisotropy_energy_meV_per_magnetic_atom": -0.02, "easy_plane_at_right_angles_to": "c", "direction_is_clear_of_the_known_error": false, "orbital_moments_μB": {"spins along c": {"Mn": 0.004}, "spins along a": {"Mn": 0.004}}}, "ground_state": {"method": "r²SCAN+U+rVV10", "program": "dft", "energy_above_hull_meV_per_atom": 2, "magnetic_order": "antiferromagnetic"}, "notes_on_the_results": {"notes": ["In the calculated order, spins are opposed in 2/3 of the Mn–Mn pairs at 7.28 Å and in none at 10.30 Å. The real crystal's pattern can be another.", "The spins come out lying in the plane at right angles to c. Along c they cost 0.0197 meV per magnetic atom more, so K = −0.0116 MJ/m³. K is less than semilocal functionals usually miss by in an insulator, so which direction is easier isn't settled. The order has less symmetry than the crystal, and this is for the domain whose spins are reversed by the shortest step along [011] and kept by that along [110].", "In meV per magnetic atom, the energy along a less that along c is made of −0.0032 from spin–orbit coupling in second variation and −0.0165 from the dipolar fields between the atoms (without a sample's shape). Half the change in each element's spin–orbit energy is Cs +0.0000, Cd −0.0013, Mn −0.0027, Cl +0.0008. That splits what two elements cause together equally between them, and would add up to the first part if second order were exact.", "Orbital moments are means over a site's atoms, projected on orthogonalised (Löwdin) atomic orbitals, in second variation, and positive where parallel to the atom's spin.", "The dipolar part is summed over the spin density of the run without spin–orbit coupling. It leaves out each atom's field on itself, taking an atom to be all the points that lie nearest to it.", "In its projected form, r²SCAN sees the spin density only along the direction that is being tested, so a tilt of the spins away from that direction has no exchange field.", "The finest k-mesh has 256 points, with a smearing of 0.05 eV. The directions are compared by their free energies at that smearing. The PAW data and the cutoff, of 528 eV, are the defaults of the DFT code."]}, "run_times": {"this_property": ["r²SCAN single point (20 atoms, 32 k-points, spin-polarised): 10 s on 8 vCPUs (Intel Xeon).", "NumPy and SciPy, dipolar sum over the spin density: 8 s on 8 vCPUs (Intel Xeon).", "r²SCAN single point with force-theorem magnetic anisotropy, continued from the converged state, 2 runs (20 atoms, 32 k-points, spin-polarised): 39 s and 89 s (256-point k-mesh for the non-self-consistent bands) on 8 vCPUs (Intel Xeon).", "Together these used 19 vCPU-minutes."]}}